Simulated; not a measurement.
{"formula": "Mg2GaNbN4", "space_group": "Pmn2_1", "property": "spontaneous polarisation and its reversal", "method": {"name": "r²SCAN, by the Berry phase along a path from a relaxed non-polar structure, at 0 K", "program": "The DFT code, with our own scripts for that structure, the path, the branch and the barrier", "known_error": "In our tests on 22 ferroelectric phases, the polarisation at 0 K was typically 28% from the one measured at finite temperature and usually too high, by half or more in all five with barriers under 5 meV per atom. At worst it was 6.6 times the measured one in SrBi₂Ta₂O₉ and 3.5 times in Sn₂P₂S₆, or 1.9 and 2.3 times other published values, which we took up only after seeing those misses. No measurement tests the barrier or the field."}, "notes": ["The polarisation is the change from the reference, a non-polar structure halfway to the reversed crystal, on the one branch that the Berry phase follows over 7 points of a path from there to the crystal, which are interpolated and not relaxed. It is the charge that this route carries, and one that moves other atoms, or turns whole molecules, can give another size or the opposite sign.", "The reference was relaxed with its symmetry held, and is given with its own axes, origin and order of sites.", "The shifts of the crystal's sites run from the reference to the crystal, and are measured from the mean of the N atoms.", "The reference is the top of the path. Another route could be easier.", "The ideal field comes from the path's steepest slope of the energy against the polarisation, with the whole crystal turning over at once. Real crystals switch at far lower fields, by moving the walls between domains, if they don't break down first.", "Of five far references that were found, DFT was given only the two that a learned potential, PET-OMat, chose after relaxing each itself. No value here is the potential's.", "References were sought only in the crystal's primitive cell. An antipolar order that needs a larger cell wasn't tried, and could lie far lower, even below the crystal.", "The remaining notes are on the crystal's structure and ground state.", "The gap in r²SCAN is typically 20 to 30% too narrow, by our tests."], "caution": "Some of these results are doubtful; see the notes after them.", "values": {"spontaneous_polarisation_μC_per_cm2": 115, "switching_barrier_upper_bound_meV_per_atom": 54.8, "polar_well_depth_upper_bound_meV_per_atom": 54.8, "ideal_switching_field_upper_bound_MV_per_cm": 15.9, "its_components_along_the_axes_μC_per_cm2": {"c": -115}, "quanta_between_branches_μC_per_cm2": {"c": 41.4}, "shifts_along_the_polarisation_Å": {"Mg": 0.57, "Ga": 0.6, "Nb": 0.6, "N1": -0.06, "N2": -0.08, "N3": 0.07}, "reference_band_gap_eV": 1.68, "reference_energy_above_the_crystal_meV_per_atom": 54.8, "reference_structure": {"space_group": "Pmmn", "origin_choice": 2, "cell": {"a": 4.415, "b": 6.927, "c": 6.165}, "sites": [["Mg", "4e", 0.25, 0.501, 0.1626], ["Ga", "2a", 0.25, 0.25, 0.6678], ["Nb", "2b", 0.25, 0.75, 0.6567], ["N", "2a", 0.25, 0.25, 0.3496], ["N", "2b", 0.25, 0.75, 0.3449], ["N", "4e", 0.25, 0.5016, 0.8192]]}}, "structure": {"cell": {"a": 6.632, "b": 5.84, "c": 5.222}, "sites": [["Mg", "4b", 0.2498, 0.1668, 0], ["Ga", "2a", 0, 0.333, 0.4939], ["Nb", "2a", 0, 0.6601, 0.9944], ["N", "2a", 0, 0.3489, 0.1196], ["N", "2a", 0, 0.6484, 0.6242], ["N", "4b", 0.249, 0.8201, 0.0956]], "relaxed_in": "r²SCAN", "starting_structure": "a calculated one from the Alexandria database"}, "ground_state": {"method": "r²SCAN", "program": "dft", "energy_above_hull_meV_per_atom": 60, "magnetic_order": "none"}, "notes_on_the_results": {"notes": ["The path has a gap at every point that was calculated.", "The search went on to far references, which take a large shear, or a shift of over 1.2 Å for some atom or 0.56 Å as a root mean square. Their paths' values are printed only for comparison, since a real crystal may well not switch by so long a route.", "A far one, in space group Pmna, lies 570 meV per atom above the crystal. Its unrelaxed path's barrier is 570 meV per atom, and it carries 50.5 μC/cm².", "A far one, in space group P-1, lies 110 meV per atom above the crystal. Its unrelaxed path's barrier is 638 meV per atom, and it carries 133 μC/cm²."]}, "run_times": {"this_property": ["r²SCAN relaxation, 3 runs (16 atoms, 48 k-points): from 15 s (2 steps) to 29 s (11 steps) on 4 vCPUs (Intel Xeon), summing to 69 s.", "r²SCAN relaxation, 3 runs (16 atoms): from 5 s (72 k-points, 3 steps) to 17 s (48 k-points, 13 steps) on 16 vCPUs, summing to 30 s.", "r²SCAN single point, 2 runs (16 atoms): 26 s (192 k-points) and 26 s (200 k-points) on 4 vCPUs (Intel Xeon).", "r²SCAN single point (16 atoms, 245 k-points): 19 s on 16 vCPUs (Intel Xeon).", "r²SCAN single point with band energies, 4 runs (16 atoms): from 4 s (48 k-points, bands at 87 k-points) to 15 s (128 k-points, bands at 143 k-points) on 16 vCPUs, summing to 38 s.", "r²SCAN single point with band energies, 2 runs (16 atoms): 11 s (48 k-points, bands at 11 k-points) and 23 s (128 k-points, bands at 15 k-points) on 4 vCPUs (Intel Xeon).", "r²SCAN single point with Berry-phase polarisation, 18 runs (16 atoms): from 33 s (240 k-points) to 60 s (294 k-points) on 4 vCPUs (Intel Xeon), summing to 14 min.", "r²SCAN single point with Berry-phase polarisation, 10 runs (16 atoms, 294 k-points): 20 to 32 s each on 16 vCPUs, summing to 4.5 min.", "The learned potential PET-OMat, screening of polarisation-switching paths (16 atoms, 5 paths): 37 s on 4 vCPUs (AMD EPYC).", "Together these used 2.7 vCPU-hours."]}}